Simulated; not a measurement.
{"formula": "BaY2O4", "space_group": "Cmcm", "property": "elastic stiffness", "method": {"name": "r²SCAN, from the stresses under strains of about 1% with the atoms relaxed, at 0 K", "program": "dft", "known_error": "In our tests of r²SCAN on semiconductors and insulators without moments, the bulk modulus was typically 6% from the measured one (167 crystals), and the shear modulus 4%, mostly too high (57)."}, "notes": ["The constants are the independent ones, in Voigt's notation, with x along a and y in the plane of a and b.", "The first three moduli are a polycrystal's, as Hill's means of Reuss's and Voigt's bounds, and they give the sound speeds and the Debye temperature. The hydrostatic bulk modulus is a single crystal's, in the limit of zero pressure. The minimum conductivity is Cahill's estimate of what vibrations alone would carry in the same solid fully disordered, at high temperature, and isn't the crystal's.", "An elastically stable crystal can still have unstable vibrations.", "The remaining notes are on the crystal's structure and ground state.", "The gap in r²SCAN is typically 20 to 30% too narrow, by our tests."], "caution": "The crystal's structure or ground state is in some doubt; see the notes after the results.", "values": {"bulk_modulus_GPa": 123, "shear_modulus_GPa": 58.9, "young_modulus_GPa": 152, "poisson_ratio": 0.29, "elastically_stable": true, "elastic_constants_GPa": {"C11": 249, "C12": 64.5, "C13": 59.6, "C22": 200, "C23": 106, "C33": 198, "C44": 74.5, "C55": 38.9, "C66": 56.0}, "density_g_per_cm3": 5.69, "hydrostatic_bulk_modulus_GPa": 123, "bulk_modulus_bounds_GPa": [123, 123], "shear_modulus_bounds_GPa": [56.0, 61.7], "universal_anisotropy_index": 0.51, "bulk_over_shear_modulus": 2.09, "young_moduli_along_x_y_z_GPa": [224, 139, 139], "linear_compressibilities_along_x_y_z_per_TPa": [2.65, 2.63, 2.85], "longitudinal_sound_speed_km_per_s": 5.95, "transverse_sound_speed_km_per_s": 3.22, "mean_sound_speed_km_per_s": 3.59, "debye_temperature_K": 426, "minimum_lattice_thermal_conductivity_W_per_m_K": 1.1}, "measured": ["Measured on BaY2O4 (orthorhombic, Pnma): Young's modulus 108 GPa."], "structure": {"cell": {"a": 3.429, "b": 11.31, "c": 11.411}, "sites": [["Ba", "4c", 0, 0.1124, 0.25], ["Y", "8f", 0, 0.3656, 0.0708], ["O", "4a", 0, 0, 0], ["O", "4c", 0, 0.44, 0.25], ["O", "8f", 0, 0.261, 0.6022]], "relaxed_in": "r²SCAN", "starting_structure": "a calculated one from the Alexandria database"}, "ground_state": {"method": "r²SCAN", "program": "dft", "energy_above_hull_meV_per_atom": 44, "magnetic_order": "none"}, "notes_on_the_results": {"notes": ["The remaining notes are on the crystal's structure and ground state.", "The crystal lies 44 meV per atom above another structure of this formula, one from the Materials Project in space group Pnma."]}, "run_times": {"this_property": ["r²SCAN relaxation in a fixed cell for the elastic constants, 7 runs (14 atoms, 80 k-points): from 6 s (1 step) to 16 s (5 steps) on 16 vCPUs, summing to 83 s."]}}